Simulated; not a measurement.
{"formula": "C16H14N2O2S", "space_group": "P-1", "property": "Bader charges", "method": {"name": "r²SCAN+rVV10, with Bader's analysis of the density", "program": "our DFT code", "known_error": "In our tests on over 100 crystals, our DFT code's and VASP's mean charges of an element differed by 0.01 e in the median, and by about 0.3 e at most, in perchlorates, where our DFT code's match a calculation with all the electrons."}, "notes": ["Sites are numbered by element in the order of the structure's list, and are given only where an element's atoms differ by 0.05 e or more.", "A Bader charge is not an oxidation state: in a salt it's usually smaller, and in an alloy it also counts how the atoms share the space.", "Our own script averages the atoms' charges, and gives any maximum of the density on a bond between two like atoms of a non-metal or metalloid to those atoms.", "The remaining notes are on the crystal's structure and ground state.", "In a crystal of molecules, the gap in r²SCAN+rVV10 was typically 35 to 45% narrower than by G₀W₀ in our tests."], "values": {"mean_charges_e": {"C": 0.24, "H": 0.07, "O": -1.2, "N": -1.29, "S": 0.18}, "charges_of_unlike_sites_e": {"C1": -0.04, "C2": 0.55, "C3": 0.54, "C4": 1.08, "C5": 0.01, "C6": -0.03, "C7": -0.01, "C8": -0.02, "C9": 0.45, "C10": 0.53, "C11": -0.03, "C12": -0.04, "C13": -0.01, "C14": -0.12, "C15": -0.04, "C16": 1.03, "H1": 0.05, "H2": 0.03, "H3": 0.09, "H4": 0.09, "H5": 0.07, "H6": 0.09, "H7": 0.03, "H8": 0.04, "H9": 0.08, "H10": 0.07, "H11": 0.08, "H12": 0.07, "H13": 0.07, "H14": 0.07}, "mean_basin_volumes_Å3": {"C": 9.3, "H": 6.7, "O": 15.3, "N": 15.5, "S": 24.9}}, "structure": {"cell": {"a": 6.841, "b": 10.073, "c": 10.695, "alpha": 112.44, "beta": 88.73, "gamma": 97.54}, "sites": [["C", "2i", 0.0487, 0.2041, 0.4863], ["C", "2i", 0.0972, 0.0719, 0.3943], ["C", "2i", 0.1246, 0.7499, 0.5366], ["C", "2i", 0.1845, 0.9557, 0.7252], ["C", "2i", 0.195, 0.6565, 0.0926], ["C", "2i", 0.1926, 0.6126, 0.4427], ["C", "2i", 0.2056, 0.2244, 0.1566], ["C", "2i", 0.2125, 0.7427, 0.0177], ["C", "2i", 0.2343, 0.5142, 0.0311], ["C", "2i", 0.2393, 0.2921, 0.0555], ["C", "2i", 0.2689, 0.6876, 0.8827], ["C", "2i", 0.2861, 0.0211, 0.4105], ["C", "2i", 0.2893, 0.4561, 0.8966], ["C", "2i", 0.2927, 0.2261, 0.9248], ["C", "2i", 0.3068, 0.5459, 0.823], ["C", "2i", 0.3292, 0.3056, 0.8361], ["H", "2i", 0.1045, 0.2816, 0.2322], ["H", "2i", 0.0801, 0.5477, 0.3654], ["H", "2i", 0.1454, 0.2669, 0.5735], ["H", "2i", 0.1503, 0.6972, 0.1969], ["H", "2i", 0.1461, 0.1105, 0.1075], ["H", "2i", 0.1812, 0.8535, 0.0655], ["H", "2i", 0.2325, 0.5489, 0.4989], ["H", "2i", 0.2882, 0.9074, 0.3473], ["H", "2i", 0.2826, 0.7552, 0.8242], ["H", "2i", 0.316, 0.0418, 0.5165], ["H", "2i", 0.3253, 0.6382, 0.3926], ["H", "2i", 0.3443, 0.2298, 0.2086], ["H", "2i", 0.3525, 0.5009, 0.7191], ["H", "2i", 0.4085, 0.0837, 0.3808], ["O", "2i", 0.215, 0.4333, 0.1091], ["O", "2i", 0.3888, 0.2526, 0.7202], ["N", "2i", 0.0222, 0.0099, 0.7129], ["N", "2i", 0.2428, 0.8309, 0.6448], ["S", "2i", 0.348, 0.048, 0.8671]], "relaxed_in": "r²SCAN+rVV10", "starting_structure": "a measured one from the Crystallography Open Database"}, "ground_state": {"method": "r²SCAN+rVV10", "program": "our DFT code", "energy_above_hull_meV_per_atom": 210, "magnetic_order": "none"}, "notes_on_the_results": {"notes": ["The basins leave out 3% of the cell, where the density is under 0.001 electrons per bohr³.", "The remaining notes are on the crystal's structure and ground state.", "Its volume ends 8% smaller than in the measured structure from which it began. The calculation leaves out thermal and zero-point expansion."]}, "run_times": {"this_property": ["Our DFT code, r²SCAN+rVV10 single point with Bader charges (70 atoms, 72 k-points): 40 s on 16 vCPUs (AMD EPYC)."]}}